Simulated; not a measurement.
{"formula": "Zr3FeIr2", "space_group": "Cmmm", "property": "magnetic ground state among collinear orders", "method": {"name": "r²SCAN", "program": "dft", "known_error": "On metals of V to Ni other than oxides and halides in our tests, it told rightly whether a magnet has a net moment or is an antiferromagnet in 82 of 96, made strong magnets' net moments 14% too large on average, and gave moments to 13 of 22 that have no magnetic order. Its competing phases and elements may have used any of our builds. Put on one zero, their energies agreed within 0.13 meV per atom in nine of ten, but about one magnetic run in fifty ended in another state."}, "notes": ["The moments are spins alone, and a site's is that within a sphere whose radius is about 0.4 of its atom's shortest bond.", "A label such as Zr1 counts that element's sites, in the structure's order.", "The values with spin–orbit coupling rest on a further run, with no atom moved and the spins started along c. All the others leave it out.", "The polarisation is averaged over about 0.1 eV.", "Moments that are too large can reverse the polarisation's sign, as they do in iron.", "r²SCAN puts the magnetic metals Cr, Fe and Co too low in energy beside many of their compounds, so one that has been made can seem unstable, most of all where that element is among its competing phases.", "In our tests r²SCAN made most magnetic metals' net moments too large, a few by over half. A weak moment can be several times too large, and even a large one may not be real."], "caution": "Some of these results are doubtful; see the notes after them.", "structure": {"cell": {"a": 4.619, "b": 13.871, "c": 6.531}, "sites": [["Zr", "4k", 0, 0, 0.247], ["Zr", "8n", 0, 0.331, 0.2445], ["Fe", "4i", 0, 0.1649, 0], ["Ir", "2b", 0.5, 0, 0], ["Ir", "2c", 0.5, 0, 0.5], ["Ir", "4j", 0, 0.1646, 0.5]], "relaxed_in": "r²SCAN", "starting_structure": "a calculated one from the Alexandria database"}, "values": {"magnetic_order": "ferromagnetic", "kind_of_order_is_decided_in_this_method": false, "net_moment_μB_per_formula_unit": 1.37, "magnetisation_T": 0.15, "site_moments_μB": {"Zr1": -0.12, "Zr2": -0.18, "Fe": 2.03, "Ir1": 0.19, "Ir2": 0.07, "Ir3": 0.12}, "spin_polarisation_at_fermi_level_percent": 17, "with_spin_orbit": {"sizes_of_spin_moments_μB": {"Zr": 0.16, "Fe": 2.02, "Ir": {"from": 0.17, "to": 0.29}}, "net_spin_moment_μB_per_formula_unit": 1.57}, "without_it_on_the_same_k_points": {"sizes_of_spin_moments_μB": {"Zr": 0.16, "Fe": 2.01, "Ir": {"from": 0.17, "to": 0.29}}, "net_spin_moment_μB_per_formula_unit": 1.55}, "list_of_orders": [{"order": "parallel spins", "energy_meV_per_magnetic_atom": 0}, {"order": "spins opposed in none of the Fe–Fe pairs at 3.31 Å, all at 4.58 Å and half at 6.51 Å", "energy_meV_per_magnetic_atom": 3.3}, {"order": "spins opposed in none of the Fe–Fe pairs at 3.31 Å, none at 4.58 Å and 1/4 at 6.51 Å", "energy_meV_per_magnetic_atom": 18.6}, {"order": "spins opposed in half of the Fe–Fe pairs at 3.31 Å, all at 4.58 Å and none at 6.51 Å", "energy_meV_per_magnetic_atom": 61}, {"order": "spins opposed in all of the Fe–Fe pairs at 3.31 Å, none at 4.58 Å and none at 6.51 Å", "energy_meV_per_magnetic_atom": 95}]}, "ground_state": {"method": "r²SCAN", "program": "dft", "energy_above_hull_meV_per_atom": 78}, "notes_on_the_results": {"notes": ["By their coarse meshes of k-points, the list's energies can be several meV off.", "The magnetic order is undecided, since the lowest states are too close to rank with confidence. One of them has opposed spins and no net moment, and the values are for another.", "This is the lowest state found from 19 collinear starts. The list's distances and energies, per Fe, are from rougher runs with fewer k-points, on the structure relaxed from parallel spins. With the two compared states relaxed and with the full k-points, the best other state lies 1.5 meV per Fe higher. The list leaves out further states, from +62 up."]}}